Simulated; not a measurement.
{"formula": "Ta4GaSiC2", "space_group": "P-6m2", "property": "Bader charges", "method": {"name": "r²SCAN, with Bader's analysis of the density", "program": "our DFT code", "known_error": "In our tests on over 100 crystals, our DFT code's and VASP's mean charges of an element differed by 0.01 e in the median, and by about 0.3 e at most, in perchlorates, where our DFT code's match a calculation with all the electrons."}, "notes": ["Sites are numbered by element in the order of the structure's list, and are given only where an element's atoms differ by 0.05 e or more.", "A Bader charge is not an oxidation state: in a salt it's usually smaller, and in an alloy it also counts how the atoms share the space.", "Our own script averages the atoms' charges, and gives any maximum of the density on a bond between two like atoms of a non-metal or metalloid to those atoms.", "Electrons between the atoms, as in an electride, count as an atom's unless the density has a maximum there.", "The values leave out spin–orbit coupling."], "values": {"mean_charges_e": {"Ta": 1.41, "Ga": -0.71, "Si": -0.96, "C": -1.99}, "charges_of_unlike_sites_e": {"Ta1": 1.45, "Ta2": 1.37}, "mean_basin_volumes_Å3": {"Ta": 13.2, "Ga": 18.7, "Si": 17.6, "C": 11.2}}, "structure": {"cell": {"a": 3.167, "c": 12.848}, "sites": [["Ta", "2g", 0, 0, 0.3524], ["Ta", "2h", "1/3", "2/3", 0.1646], ["Ga", "1a", 0, 0, 0], ["Si", "1d", "1/3", "2/3", 0.5], ["C", "2i", "2/3", "1/3", 0.2573]], "relaxed_in": "r²SCAN", "starting_structure": "a calculated one from the Open Quantum Materials Database"}, "ground_state": {"method": "r²SCAN", "program": "our DFT code", "energy_above_hull_meV_per_atom": 57, "magnetic_order": "none"}, "run_times": {"this_property": ["Our DFT code, r²SCAN single point with Bader charges (8 atoms, 1,024 k-points): 34 s on 4 vCPUs (AMD EPYC)."]}}